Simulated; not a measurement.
{"formula": "CsMg2In2Cl7", "space_group": "R32", "property": "effective masses", "method": {"name": "r²SCAN+rVV10 without spin–orbit coupling or phonons, as the bare bands' conductivity masses, averaged over each edge's carriers at 300 K", "program": "The DFT code and BoltzTraP2 26.3.1", "known_error": "In our tests against HSE06 with spin–orbit coupling, r²SCAN's mean masses were 8% off for the electrons of 12 semiconductors and 13% off for the holes of nine, which were mostly too light."}, "notes": ["A carrier's mass is the harmonic mean over directions.", "The distance to the next band is the least at one k-point, among the states within 0.1 eV of the edge.", "A density-of-states mass gives the effective density of states at 300 K, and can lie under the conductivity mass where a band isn't parabolic.", "Spin–orbit coupling on its heavy atoms can change the masses markedly.", "Values are capped at 50 mₑ. A heavier mass is only rough, and the interpolation's noise can make it far too light.", "Coordinates of k are in the reciprocal axes of the conventional cell.", "The remaining notes are on the crystal's structure and ground state.", "The gap of a halide in r²SCAN+rVV10 is typically 25 to 35% too narrow, by our tests."], "structure": {"cell": {"a": 6.976, "c": 30.487}, "sites": [["Cs", "3a", 0, 0, 0], ["Mg", "6c", 0, 0, 0.4226], ["In", "6c", 0, 0, 0.2023], ["Cl", "3b", 0, 0, 0.5], ["Cl", "18f", 0.0135, 0.3989, 0.9315]], "relaxed_in": "r²SCAN+rVV10", "starting_structure": "a calculated one from the Alexandria database"}, "values": {"electron_mass_mₑ": 1.1, "electron_masses_by_direction_mₑ": {"in the ab plane": 0.71, "along c": "over 50"}, "electron_density_of_states_mass_mₑ": 3.2, "effective_density_of_conduction_states_at_300_K_per_cm3": 1.5e+20, "conduction_bottom_at": "near k = (0.33, 0.33, 0)", "distance_to_the_next_conduction_band_eV": 0.65, "hole_mass_mₑ": 2.4, "hole_masses_by_direction_mₑ": {"in the ab plane": 2.8, "along c": 2.0}, "hole_density_of_states_mass_mₑ": 2.1, "effective_density_of_valence_states_at_300_K_per_cm3": 7.9e+19, "valence_top_at": "Γ", "distance_to_the_next_valence_band_eV": 0.58}, "ground_state": {"method": "r²SCAN+rVV10", "program": "dft", "energy_above_hull_meV_per_atom": 120, "magnetic_order": "none"}, "notes_on_the_results": {"notes": ["Electrons, whose edge lies at a point near k = (0.33, 0.33, 0): 0.71 mₑ in the ab plane and 130 along c, with a harmonic mean of 1.06. Their density-of-states mass, with all bands and valleys, is 3.25 mₑ. At the edge's own wavevector, the next band lies 0.94 eV higher. Among the states within 0.1 eV of the edge, that vertical distance falls to about 0.65 eV."]}, "run_times": {"this_property": ["r²SCAN+rVV10 single point with band energies, 5 runs (12 atoms, 25 k-points): from 14 s (bands at 28 k-points) to 66 s (bands at 320 k-points) on 16 vCPUs (Intel Xeon), summing to 3.5 min.", "r²SCAN+rVV10 single point with band energies (12 atoms, 25 k-points, bands at 1 k-point): 12 s on 4 vCPUs (Intel Xeon).", "BoltzTraP2, band interpolation and Boltzmann transport (12 atoms, 4 bands, 420 irreducible k-points): 4 s on 4 vCPUs (AMD EPYC).", "Together these used 56 vCPU-minutes."]}}